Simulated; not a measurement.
{"formula": "Na5HgF8", "space_group": "I-4", "property": "relaxed structure and formation energy", "method": {"name": "r²SCAN", "program": "dft", "known_error": "On oxides and halides in our tests, it missed measured formation enthalpies by 0.07 eV per atom and volumes by 1% on average. Its competing phases and elements may have used any of our builds. Put on one zero, their energies agreed within 0.13 meV per atom in nine of ten, but about one magnetic run in fifty ended in another state."}, "notes": ["A learned potential took the relaxation's first steps, and DFT finished it. No distortion of lower symmetry was looked for, except any that an order of spins or orbitals brings, so the crystal may be unstable against one.", "The values with spin–orbit coupling rest on a further run, with no atom moved and the spins started along c. All the others leave it out.", "The hull is built from a list of measured and predicted phases of these elements, in the same method. Most of those were relaxed by a learned potential and then loosely by DFT, which in a few left the potential's cell as it was.", "A label such as Na1 counts that element's sites, in the structure's order.", "The formation energy is relative to bcc Na, solid Hg and F₂ molecules.", "Our list of phases has no other structure of this formula, so none was compared.", "Its gap is called direct or indirect in the zone of the magnetic cell, which is twice as large as the crystal's primitive cell and folds its bands.", "r²SCAN can choose the wrong magnetic order, or give one to a crystal that really has none."], "values": {"formation_energy_eV_per_atom": -2.457, "energy_above_hull_meV_per_atom": 46, "cohesive_energy_eV_per_atom": 3.38, "band_gap_eV": 0.58, "gap_is_direct": false, "least_direct_gap_eV": 0.6, "density_g_per_cm3": 4.63, "volume_Å3_per_atom": 11.97, "magnetic_order": "antiferromagnetic", "kind_of_order_is_decided_in_this_method": true, "net_moment_μB_per_formula_unit": 0.0, "formation_energy_with_spin_orbit_eV_per_atom": -2.461, "band_gap_with_spin_orbit_eV": 0.58, "dimensions_of_bonding": 3, "is_polar": false, "nearest_neighbours_Å": {"Hg–F": 2.13, "Na–F": 2.24}, "neighbours": {"Na1": "8 F (4 at 2.29 and 4 at 2.55 Å)", "Na2": "8 F at 2.24 to 2.75 Å", "Hg": "8 F (4 at 2.13 and 4 at 2.58 Å)", "F1": "1 Hg at 2.13 Å and 5 Na at 2.29 to 2.75 Å", "F2": "5 Na at 2.24 to 2.48 Å and 1 Hg at 2.58 Å"}, "shortest_distances_of_other_pairs_Å": {"Na–Na": 3.12, "Na–Hg": 3.19}, "lowest_mixture_of_other_formulas": [{"formula": "NaF", "space_group": "Fm-3m", "share_of_atoms": 0.571, "formation_energy_eV_per_atom": -2.951, "structure_is_from": "the Materials Project"}, {"formula": "NaHgF4", "space_group": "I4/mcm", "share_of_atoms": 0.429, "formation_energy_eV_per_atom": -1.907, "structure_is_by_analogy": true}], "energy_above_that_mixture_meV_per_atom": 46}, "structure": {"cell": {"a": 6.896, "c": 7.048}, "sites": [["Na", "2a", 0, 0, 0], ["Na", "8g", 0.1225, 0.2686, 0.6234], ["Hg", "2c", 0, 0.5, 0.25], ["F", "8g", 0.045, 0.199, 0.3023], ["F", "8g", 0.0808, 0.3161, 0.9417]], "relaxed_in": "r²SCAN", "before_relaxation": {"source": "a calculated one from the Alexandria database", "space_group": "I-4", "cell": {"a": 7.063, "c": 7.217}, "sites": [["Na", "2a", 0, 0, 0], ["Na", "8g", 0.1187, 0.2646, 0.6244], ["Hg", "2c", 0, 0.5, 0.25], ["F", "8g", 0.0461, 0.1968, 0.3066], ["F", "8g", 0.074, 0.3166, 0.9405]]}}, "notes_on_the_results": {"notes": ["Through its 8 F, Na1 shares faces with 8 Na, edges with 4 Hg, and corners with 8 Na. Through its 8 F, Na2 shares faces with 6 Na and 2 Hg, edges with 4 Na, and corners with 6 Na and 2 Hg. Through its 8 F, Hg shares faces with 8 Na, edges with 4 Na, and corners with 8 Na.", "At its size, the gap in r²SCAN is typically 20 to 40% too narrow, by our tests, and can be under half the real one."]}, "run_times": {"relaxation_and_ground_state": ["The learned potential PET-MAD, first guess at the structure, which DFT may not use (14 atoms): 17 s on 4 vCPUs (AMD EPYC).", "r²SCAN single point, 4 runs: from 11 s (14 atoms, 4×4×4 k-mesh, light settings) to 32 s (14 atoms, 4×4×4 k-mesh, spin-polarised) on 4 vCPUs (Intel Xeon), summing to 87 s.", "r²SCAN single point, 7 runs (spin-polarised): from 10 s (28 atoms, 32 k-points, light settings) to 48 s (56 atoms, 4×4×4 k-mesh) on 16 vCPUs (Intel Xeon), summing to 2.3 min.", "r²SCAN relaxation (14 atoms, 6×6×6 k-mesh, spin-polarised, 7 steps): 19 s on 16 vCPUs (Intel Xeon).", "r²SCAN single point with band energies, 3 runs (28 atoms, spin-polarised): from 21 s (32 k-points, bands at 12 k-points) to 2.2 min (128 k-points, bands at 125 k-points) on 16 vCPUs (Intel Xeon), summing to 3.7 min.", "r²SCAN+SOC single point with band energies (28 atoms, 32 k-points, bands at 12 k-points): 82 s on 16 vCPUs (Intel Xeon).", "Together these used 2.2 vCPU-hours."]}}